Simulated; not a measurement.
{"material": "WSSe (Se–W–S from the bottom) on WSSe (S–W–Se from the bottom), parallel, under a vertical pressure of 2 GPa", "series": ["WSSe (Se–W–S from the bottom) on WSSe (S–W–Se from the bottom), parallel: the vertical pressure changes"], "method": "Plane-wave PAW DFT in VASP, with static nuclei and a dipole correction, for a free-standing stack. It's relaxed in r²SCAN+rVV10 at 380 eV and 12×12 k-points, and again in each of rev-vdW-DF2, optB86b-vdW and LDA, on that method's own lattice. The lattice is the lone layer's. HSE06-D3(BJ) gives single points on the r²SCAN+rVV10 structures, at 350 eV and 9×9 k-points. Levels are generalised Kohn–Sham ones, on the mesh and the lines of symmetry, or for HSE06 on its mesh and at the main method's edges and valleys. Spin–orbit coupling is left out unless it's named, and starts with spin were tried in r²SCAN+rVV10. Each layer's type of structure is assumed, and it may never have been made in that form. The whole upper layer is shifted along the cell's long diagonal, and at each shift only its mean place in the plane is held. Each stacking keeps its symmetry, which in the hollows is threefold. Barriers and stresses are read from a Fourier series through those energies and slopes. The pressure is a constant force on the outermost atoms, whose work the energies include. Real bilayers switch by moving their walls, so the barrier gives no coercive field. The FFT grids are set by hand, so that compared runs share them, and VASP warns wherever one is under its accurate size.", "definitions": "In the eclipsed stacking the facing anions lie over each other, and the hollow ones are a third and two thirds of the cell's long diagonal from it. A stacking's letters are its planes' sites from the bottom, with capitals for the anions and a space between layers. Two layers are parallel if the sites run the same way from the first plane of each to its second. The binding energy is against the layers alone on the same lattice, per area of one interface, and a spacing is between the facing planes of atoms. The potential's step is the electrostatic potential in the vacuum above less that below, and so is positive where the dipole points up. An electron's vacuum level is that much higher below than above. The polarisation is the dipole per area, which is ε₀ times the step. The moved electrons are those that cross the middle of a gap as the layers are put together.", "known_errors": ["Against measurements, r²SCAN+rVV10's mean absolute error, as a share of their mean, is 16% for the steps of BN's and four dichalcogenides' parallel stacks of 2 to 6 layers (chiefly Wang et al., arXiv:2108.07659, and Cao et al., arXiv:2407.20303; 14 values, mostly too low; 18% in changes between like cases, with 13 of 16 the right way; mark met); 2.8% for a BN bilayer's steps up to 1.7 GPa (arXiv:2609.30491; 5 values, mostly too high; 13% in changes between like cases, with 10 of 10 the right way; mark met); 6% for the splittings at K between the layers of WSe₂ (2 values; 36% in changes between like cases, with 1 of 1 the right way; mark met); 7% for bilayers' shear modes (10 values, mostly too low; 29% in changes between like cases, with 4 of 4 the right way; mark met); 6% for their breathing modes (7 values, mostly too low; 48% in changes between like cases, with 5 of 5 the right way; mark met); 51% for a shear wall's width in WS₂ (Weston et al., arXiv:1911.12664, who don't define it; 1 value, too high; mark missed); 0.3% for hexagonal layers' lattice constants, against their bulk crystals' (11 values, mostly too high; 2.2% in changes between like cases, with 53 of 53 the right way; mark met); 1.6% for the distances between layers' middles, against their bulk crystals' (13 values, mostly too high; 3.4% in changes between like cases, with 67 of 67 the right way; mark met). The marks are our own, and were set beforehand.", "Barriers and binding energies weren't checked against measurements. In an early sample of these bilayers, the bridge's energy differs from the RPA's by 6% (40 cases, and 30% at worst) in r²SCAN+rVV10, and by 77% (40 cases, mostly above, and 124% at worst) in HSE06-D3(BJ). Neither the RPA nor HSE06-D3(BJ) has its own spacings, on which that energy depends steeply.", "The LDA has no long-range dispersion. Its binding energies in an early sample of bilayers differ from r²SCAN+rVV10's by 34% (144 cases, mostly below, and 50% at worst).", "In an early sample, Quantum ESPRESSO differs from VASP by 7% (47 cases, mostly below, and at worst −9.9 against +1.9 mV) in the step, and 11% (56 cases, mostly below, and 18% at worst) in the bridge's energy. Each such percentage is the sum of the differences' sizes over the sum of the values'. A later case can differ by more than the sample's worst.", "A Janus layer's own step differs between the codes through Quantum ESPRESSO's potentials, which were made for PBE. In one MoSSe layer its step is 11% under VASP's with PseudoDojo's and 5% over with SG15's, while harder potentials move VASP's by under 2%.", "Band edges and gaps weren't checked against measurements. These methods' gaps, HSE06's included, are usually under a free layer's quasiparticle gap."], "layers_from_the_bottom": [{"layer": "WSSe (S–W–Se from the bottom)", "structure": "trigonal prismatic (H)", "r²SCAN+rVV10": {"own_lattice_constant_A": 3.237, "strain_percent": 0.0, "size_of_its_own_step_V": 0.716}}, {"layer": "WSSe (Se–W–S from the bottom)", "structure": "trigonal prismatic (H)", "r²SCAN+rVV10": {"own_lattice_constant_A": 3.237, "strain_percent": 0.0, "size_of_its_own_step_V": 0.716}}], "symmetry": "The two hollow stackings are each other's mirror images, with the same energy and opposite dipoles. So only the first is listed, and the bridge and the eclipsed stacking have no vertical dipole.", "lattice_constant_A": {"r²SCAN+rVV10": 3.237, "rev-vdW-DF2": 3.234, "optB86b-vdW": 3.232, "LDA": 3.191}, "stackings": {"first hollow": {"sites": "AbA BcB", "spacing_A": {"r²SCAN+rVV10": 3.109, "rev-vdW-DF2": 3.025, "optB86b-vdW": 3.035, "LDA": 2.932}, "potential's_step_mV": {"r²SCAN+rVV10": -57.6, "rev-vdW-DF2": -61.9, "optB86b-vdW": -59.4, "LDA": -74.9, "HSE06-D3(BJ)": -55.6}, "upward_force_left_on_the_upper_layer_eV_per_A_per_cell": {"HSE06-D3(BJ)": -0.199}, "electrons_moved_up_1e12_per_cm2": {"r²SCAN+rVV10": [1.81]}, "rise_of_the_mean_potential_at_the_atoms_between_the_layers_mV": {"r²SCAN+rVV10": -55.3, "rev-vdW-DF2": -58.7, "rev-vdW-DF2 with spin–orbit coupling": -57.7, "optB86b-vdW": -56.4, "LDA": -70.1, "HSE06": -53.8}, "shear_mode_of_rigid_layers_per_cm": {"r²SCAN+rVV10": 19.0, "rev-vdW-DF2": 20.4, "optB86b-vdW": 20.2, "LDA": 22.5}, "breathing_mode_of_rigid_layers_per_cm": {"r²SCAN+rVV10": 35.2, "rev-vdW-DF2": 36.2, "optB86b-vdW": 35.8, "LDA": 36.9}, "gap_eV": {"r²SCAN+rVV10": 1.508, "rev-vdW-DF2": 1.334, "rev-vdW-DF2 with spin–orbit coupling": 1.207, "optB86b-vdW": 1.351, "LDA": 1.302, "HSE06": 1.898}, "valence_and_conduction_edges_against_the_vacuum_above_eV": {"r²SCAN+rVV10": [-5.777, -4.269], "rev-vdW-DF2": [-5.824, -4.49], "rev-vdW-DF2 with spin–orbit coupling": [-5.788, -4.58], "optB86b-vdW": [-5.784, -4.433], "LDA": [-5.811, -4.508], "HSE06": [-5.979, -4.081]}, "their_places": {"r²SCAN+rVV10": ["Γ, with 44% and 56% on the layers from the bottom", "0.55 of the way from Γ to K, with 59% and 41% on the layers from the bottom"], "rev-vdW-DF2 with spin–orbit coupling": ["Γ, with 44% and 56% on the layers from the bottom", "0.55 of the way from Γ to K, with 62% and 38% on the layers from the bottom"], "HSE06": ["Γ, with 45% and 55% on the layers from the bottom", "K, with 100% and 0% on the layers from the bottom"]}, "splitting_of_the_top_two_filled_levels_at_K_meV": {"r²SCAN+rVV10": 74.0, "rev-vdW-DF2": 81.0, "rev-vdW-DF2 with spin–orbit coupling": 84.0, "optB86b-vdW": 78.0, "LDA": 102.0, "HSE06": 72.0}}, "bridge": {"sites": "midway between the hollows", "energy_over_the_first_hollow_meV_per_cell": {"r²SCAN+rVV10": 23.42, "LDA": 30.05, "HSE06-D3(BJ)": 38.77}, "spacing_A": {"r²SCAN+rVV10": 3.202, "LDA": 3.053}, "upward_force_left_on_the_upper_layer_eV_per_A_per_cell": {"HSE06-D3(BJ)": -0.186}}, "eclipsed": {"sites": "AbA AbA", "energy_over_the_first_hollow_meV_per_cell": {"r²SCAN+rVV10": 122.28, "optB86b-vdW": 125.36, "LDA": 130.91, "HSE06-D3(BJ)": 191.81}, "spacing_A": {"r²SCAN+rVV10": 3.626, "rev-vdW-DF2": 3.57, "optB86b-vdW": 3.574, "LDA": 3.545}, "upward_force_left_on_the_upper_layer_eV_per_A_per_cell": {"HSE06-D3(BJ)": -0.152}}}, "sliding_between_the_hollows": {"change_in_the_step_from_the_first_to_the_second_mV": {"r²SCAN+rVV10": 115.2, "rev-vdW-DF2": 123.9, "optB86b-vdW": 118.9, "LDA": 149.7, "HSE06-D3(BJ)": 111.3}, "half_the_change_in_polarisation_pC_per_m": {"r²SCAN+rVV10": 0.51, "rev-vdW-DF2": 0.548, "optB86b-vdW": 0.526, "LDA": 0.663, "HSE06-D3(BJ)": 0.493}, "methods_agree_on_that_change's_sign": "yes", "barrier_from_the_lower_hollow_meV_per_cell": {"r²SCAN+rVV10": 23.42, "LDA": 30.05}, "barrier_from_the_lower_hollow_meV_per_A2": {"r²SCAN+rVV10": 2.581, "LDA": 3.408}, "largest_shear_stress_out_of_the_lower_hollow_MPa": {"r²SCAN+rVV10": 693.0, "optB86b-vdW": 768.0, "LDA": 938.0}}, "lone_wall_between_opposite_domains": {"model": "These are worked out from each method's sliding curve and the layer's stiffness, by the continuum Frenkel–Kontorova model of two flat sheets that share the strain, and not from a cell with a wall in it. A shear wall runs along the slip, and a tensile one across it. The width is the slip over its steepest gradient.", "layer's_C11_and_C12_N_per_m": {"r²SCAN+rVV10": [145.4, 30.0], "rev-vdW-DF2": [137.3, 26.4], "optB86b-vdW": [138.3, 26.7], "LDA": [145.8, 27.4]}, "shear_wall's_energy_eV_per_nm": {"r²SCAN+rVV10": 1.197, "rev-vdW-DF2": 1.248, "optB86b-vdW": 1.237, "LDA": 1.385}, "shear_wall's_width_nm": {"r²SCAN+rVV10": 3.49, "rev-vdW-DF2": 3.22, "optB86b-vdW": 3.26, "LDA": 3.03}, "tensile_wall's_energy_eV_per_nm": {"r²SCAN+rVV10": 1.9, "rev-vdW-DF2": 1.964, "optB86b-vdW": 1.948, "LDA": 2.173}, "tensile_wall's_width_nm": {"r²SCAN+rVV10": 5.54, "rev-vdW-DF2": 5.07, "optB86b-vdW": 5.14, "LDA": 4.76}}, "r²SCAN+rVV10_along_the_long_diagonal": {"shift_from_the_eclipsed_stacking_A": [0.0, 0.934, 1.869, 2.336, 2.803], "energy_meV_per_cell": [122.28, 72.88, 0.0, 13.15, 23.42], "spacing_A": [3.626, 3.406, 3.109, 3.16, 3.202], "potential's_step_mV": [0.0, -10.9, -57.6, -37.5, 0.0]}, "r²SCAN+rVV10_structure_in_the_first_hollow": {"cell_A": [[2.803, -1.6183, 0.0], [2.803, 1.6183, 0.0], [0.0, 0.0, 24.0]], "fractional_positions": {"S": "0.0000 0.0000 0.3010; 0.3333 0.3333 0.6990", "W": "0.3333 0.3333 0.3645; 0.6667 0.6667 0.6354", "Se": "0.0000 0.0000 0.4352; 0.3333 0.3333 0.5648"}}, "run_times": ["r²SCAN+rVV10 relaxation in VASP, 7 runs (3 to 6 atoms): 49 to 332 s each on 8 vCPUs (AMD EPYC, Intel Xeon).", "r²SCAN+rVV10 relaxation in VASP, 4 runs (6 atoms): 235 to 582 s each on 16 vCPUs (AMD EPYC, Intel Xeon).", "r²SCAN+rVV10 single point and bands in VASP (6 atoms): 183 s on 16 vCPUs (AMD EPYC).", "r²SCAN+rVV10 single points in VASP (6 atoms): 538 s on 8 vCPUs (Intel Xeon).", "rev-vdW-DF2 relaxation in VASP, 9 runs (3 to 6 atoms): 37 to 329 s each on 8 vCPUs (AMD EPYC, Intel Xeon).", "rev-vdW-DF2 single point and bands in VASP (6 atoms): 80 s on 8 vCPUs (Intel Xeon).", "rev-vdW-DF2 single point and bands with spin–orbit coupling in VASP (6 atoms): 272 s on 16 vCPUs (AMD EPYC).", "rev-vdW-DF2 single points in VASP (6 atoms): 199 s on 8 vCPUs (AMD EPYC).", "optB86b-vdW relaxation in VASP, 9 runs (3 to 6 atoms): 33 to 262 s each on 8 vCPUs (AMD EPYC, Intel Xeon).", "optB86b-vdW single point and bands in VASP (6 atoms): 95 s on 8 vCPUs (AMD EPYC).", "optB86b-vdW single points in VASP (6 atoms): 200 s on 8 vCPUs (AMD EPYC).", "LDA relaxation in VASP, 9 runs (3 to 6 atoms): 24 to 412 s each on 8 vCPUs (AMD EPYC, Intel Xeon).", "LDA single point and bands in VASP (6 atoms): 115 s on 8 vCPUs (AMD EPYC).", "LDA single points in VASP (6 atoms): 112 s on 8 vCPUs (AMD EPYC).", "HSE06-D3(BJ) single point in VASP, 3 runs (6 atoms): 462 to 1,482 s each on 32 vCPUs (AMD EPYC, Intel Xeon).", "r²SCAN+rVV10 single points with spin in VASP (6 atoms): 550 s on 8 vCPUs (AMD EPYC).", "r²SCAN+rVV10 single points of the layers, together and alone, in VASP (6 atoms): 157 s on 8 vCPUs (AMD EPYC)."]}